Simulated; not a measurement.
{"formula": "AgMn2PaO6", "space_group": "R3", "property": "refractive index and optical absorption", "method": {"name": "r²SCAN+U by independent particles, moved to HSE06's gap, without excitons, local fields, phonons or spin–orbit coupling", "program": "dft", "known_error": "We have no test on magnets, and in our tests on 54 other crystals with direct gaps over 1.2 eV, it missed the refractive index measured below the gap by 3% on average."}, "notes": ["In a magnet one shift for all transitions is crude, and those within an ion's own shell, which colour many such crystals, are missing. If p, d or f levels of Pa form a band edge, spin–orbit coupling mixes them, which can brighten a weak or forbidden transition, though not one that parity forbids. r²SCAN+U misplaces the f levels of Pa, so the transitions from or to them are unreliable.", "The onsets share the error of HSE06's gap. In our tests on 44 magnetic insulators of 3d metals, HSE06 missed the measured gap, mostly an edge of absorption, by 0.7 eV on average, and was usually too wide.", "Coordinates of k are in the reciprocal axes of the conventional cell.", "The remaining notes are on the crystal's structure and ground state.", "Few compounds of Pa have been made, so a missing competing phase is likelier than usual.", "In our tests on oxides of divalent Mn or Ni, the gap in r²SCAN with a U was mostly too narrow, by up to 1.8 eV.", "r²SCAN+U can choose the wrong magnetic order, or give one to a crystal that really has none."], "values": {"refractive_index_at_long_wavelengths": 2.71, "electronic_permittivity": 7.33, "refractive_index_at_589_nm": 3.34, "refractive_index_at_589_nm_by_polarisation": {"across c": 3.21, "along c": 3.71}, "birefringence_at_long_wavelengths": 0.145, "birefringence_at_589_nm": 0.502, "abbe_number": null, "onset_of_direct_absorption_at_1_per_μm_eV": 1.9, "onset_above_band_gap_eV": 0.31, "onset_of_direct_absorption_at_10_per_μm_eV": 1.92, "direct_absorption_at_589_nm_per_μm": 29, "efficiency_of_an_ideal_solar_cell_0.5_μm_thick_by_direct_absorption_percent": 20.0}, "structure": {"cell": {"a": 5.424, "c": 14.366}, "sites": [["Ag", "3a", 0, 0, 0], ["Mn", "3a", 0, 0, 0.228], ["Mn", "3a", 0, 0, 0.7401], ["Pa", "3a", 0, 0, 0.5259], ["O", "9b", 0.0624, 0.3541, 0.815], ["O", "9b", 0.0894, 0.7528, 0.2984]], "relaxed_in": "r²SCAN+U (U = 1.7 eV on Mn)", "starting_structure": "a calculated one from the Alexandria database"}, "ground_state": {"method": "r²SCAN+U", "program": "dft", "energy_above_hull_meV_per_atom": 151, "magnetic_order": "ferromagnetic"}, "notes_on_the_results": {"notes": ["Every transition is moved up by 0.77 eV, which makes the least direct gap 1.90 eV, as in HSE06. The band gap in HSE06 is 1.59 eV, and without phonons nothing is absorbed between the two.", "The transition across r²SCAN+U's least direct gap, at the zone-boundary point k = (0.5, 0, 0.5), is weak: its Kane energy 2|p|²/m is 0.76 eV, as a mean over polarisations (0.90 across c and 0.48 along c). No transition at that point up to 3.0 eV higher has a mean Kane energy of 1 eV. But absorption is strong just above that gap, so the transition across the least direct gap doesn't describe the edge.", "Up to 9 eV, the mean ε₂, smoothed by 0.1 eV, has peaks of 10 at 2.2 eV, 4.4 at 3.8 eV and 4.3 at 6.1 eV.", "Light of 589 nm lies above the direct gap, so the index there is the real part of a complex one, which we haven't tested and which can change fast with the wavelength. The mean index doesn't rise from 656 nm to 486, where it is 4.14 and 2.26, so it has no Abbe number.", "Sunlight (AM1.5G) offers 25.9 mA/cm² above the band gap of 1.59 eV, of which a film 500 nm thick on a mirror, with no reflection at its front, absorbs 17.0 by direct transitions. With only the radiative loss of a perfect absorber with that gap, a film's efficiency would be 20.0%. With so indirect a gap a real film also absorbs with a phonon's help, as silicon does, and could be far more efficient."]}, "run_times": {"this_property": ["HSE06 single point with band energies (10 atoms, 4×4×4 k-mesh, bands at 2 k-points, spin-polarised): 50 s on 16 vCPUs (Intel Xeon).", "r²SCAN+U single point with independent-particle optics, 2 runs (10 atoms, 400 k-points, spin-polarised): 30 s (1 k-point for the optics, 36 empty bands) and 2.3 min (51 empty bands, k·p interpolation between the k-points) on 16 vCPUs (Intel Xeon).", "Together these used 58 vCPU-minutes."]}}